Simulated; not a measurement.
{"formula": "HfNbMoZn", "space_group": "P4mm", "property": "orbital make-up of the electronic states", "method": {"name": "r²SCAN, with Löwdin's projections of the states", "program": "our DFT code", "known_error": "In our tests on 61 crystals, our DFT code and VASP agreed within 0.05 eV on a centre and 1 point on a share nine times in ten, but another choice of orbitals often changes a share by 10 to 60% of itself, and typically moves a centre by 0.1 eV, or by 0.3 for an early metal's d and 0.7 for a metal's p."}, "notes": ["Our DFT code projects the states on free atoms' orbitals, made orthogonal by Löwdin's method, and our own script averages over energy, so counts and shares are approximate.", "A shell's centre is the mean energy of the middle 80% of its filled states, over all its element's atoms, and its marks are the means around their 10% and 90% points. Its count includes its share of the bonds, so a formally empty shell has one too.", "In our tests against measurement (in arXiv:1505.05245 and arXiv:2007.11150), r²SCAN put the d states of Zn and Cd 1.6 to 3.2 eV too high.", "Energies are from the Fermi level, and states are counted down to −17 eV. A shell may have gaps between its marks, so its centre is a mean and needn't be a level. Weight in a distant band can pull a mark far out, and the centre too.", "Densities of states are of both spins, and are converged to about 5%, except beside narrow peaks and in dips. Those at the Fermi level are averaged over about 0.1 eV, so beside a steep edge they take in its tail.", "The rest of the states lies in shells that aren't named, such as most elements' outer s, or in no orbital, as between the atoms. Most metals' empty p shells aren't projected on, so their neighbours' counts and shares take in part of that weight.", "These states are calculated without spin–orbit coupling, which would split Hf 5d."], "values": {"filled_shells": {"Hf 5d": {"electrons_per_atom": 3.2, "centre_eV": -1.94, "lower_mark_eV": -4.5, "upper_mark_eV": -0.4}, "Nb 4d": {"electrons_per_atom": 4.4, "centre_eV": -1.99, "lower_mark_eV": -4.2, "upper_mark_eV": -0.5}, "Mo 4d": {"electrons_per_atom": 5.4, "centre_eV": -1.92, "lower_mark_eV": -3.5, "upper_mark_eV": -0.6}, "Zn 3d": {"electrons_per_atom": 9.9, "centre_eV": -7.2, "lower_mark_eV": -7.3, "upper_mark_eV": -7.1}}, "states_at_the_fermi_level_per_eV_per_atom": 0.78, "mean_states_per_eV_per_atom_in_ranges_from_the_fermi_level": {"−1.5 to 0 eV": 0.98, "−0.3 to 0 eV": 0.77, "0 to 0.3 eV": 0.66, "0 to 1.5 eV": 0.52}, "shares_at_the_fermi_level_percent": {"Nb 4d": 34, "Mo 4d": 26, "Hf 5d": 20, "Zn 3d": 1, "the rest": 20}, "states_at_the_fermi_level_per_eV_per_atom_of_its_element": {"Hf 5d": 0.63, "Nb 4d": 1.06, "Mo 4d": 0.82, "Zn 3d": 0.021}}, "structure": {"cell": {"a": 3.322, "c": 6.246}, "sites": [["Hf", "1a", 0, 0, 0], ["Nb", "1a", 0, 0, 0.4888], ["Mo", "1b", 0.5, 0.5, 0.2604], ["Zn", "1b", 0.5, 0.5, 0.7369]], "relaxed_in": "r²SCAN", "starting_structure": "a calculated one from the Alexandria database"}, "ground_state": {"method": "r²SCAN", "program": "our DFT code", "energy_above_hull_meV_per_atom": 34, "magnetic_order": "none"}, "notes_on_the_results": {"notes": ["Within 1.5 eV of the Fermi level the density of states, per eV and atom and averaged over about 0.1 eV, is highest (1.55) at the lower end of that range. Within 1.5 eV of the Fermi level it is lowest (0.25) at +0.50 eV."]}, "run_times": {"this_property": ["Our DFT code, r²SCAN single point with density of states (4 atoms, 726 k-points, 4,400-point k-mesh for the density of states): 42 s on 4 vCPUs (AMD EPYC)."]}}